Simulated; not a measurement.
{"step": "SiClOH* → OH* + SiCl*", "face": "tetragonal MoSi₂(110)", "about": "Part of a network of reactions for the thermal atomic layer deposition of MoSi2 on itself. The slab was cut from the crystal at rev-vdW-DF2's lattice (a = 3.215, c = 7.867 Å), and is 6.8 Å thick, with its lowest 50% of atoms held and Mo and Si outermost. In rev-vdW-DF2 its surface energy is 8% above that of the lowest face that was tried, (112), at chemical potentials midway between those of the film's equilibria with its two neighbouring solids. In rev-vdW-DF2's tests of this slab with Cl, CO and an adatom, a finer k-mesh than the energies' moved an energy of adsorption by up to 0.005 eV (0.2%), a wider cell (where the site was the same) by 0.007 eV (0.3%), and more held layers by 0.04 eV (2.1%), where the percentages are of those energies' mean size. The film is taken to be this form of the crystal, though it may grow in another, or be amorphous.", "method": "Plane-wave PAW DFT in our DFT code. rev-vdW-DF2 made the structures and vibrations, from starts that learned potentials proposed, and r²SCAN+rVV10, optB88-vdW and RPBE are single points on those structures. optB88-vdW is close kin to rev-vdW-DF2, so their agreement shows little, and RPBE has no dispersion, so it binds large fragments too weakly. A star marks what is adsorbed. Each fragment is alone in its cell on a clean face, where a film that grows is crowded and rough. Energies are electronic, with no zero-point energy unless they say so. The slab is Mo28Si56, with its lowest 42 atoms held, in a cell of 1.25 nm² by 25 Å, with a dipole correction. Its k-mesh is 2×2 shifted for structures and 3×3 for energies, which are extrapolated from a Gaussian smearing of 0.2 eV. Each energy had a search for lower electronic states. rev-vdW-DF2's also tested for a magnet, and the other methods have spin only where it found one. Wavenumbers are with the slab held still, so by the reduced mass the stretch of a bond to one of its atoms is too low, by up to about half where that atom is much the lighter. Reactants and products are each at their lowest found, and apart, from runs that aren't among those timed here. Atoms count as bonded within 1.22 times the sum of their covalent radii plus 0.1 Å, and hollows of different stacking aren't told apart.", "search": "The learned potential PET-MAD began 18 scans and 40 guesses with the bonds half made, and refined the lowest, which it also tried at 24 other places. Another learned potential climbed from 32 copies of the lowest tops. DFT tried 3 of the lowest paths, and a lower one may exist. Moves between sites and conformers are taken to be faster than the step. One calculator jumped between all these structures, which is the likely cause of any warning on its trajectory's energy.", "known_errors": ["Against 15 barriers of small molecules on Ru, Rh, Ir and NiAl, derived from measurements (three are those of functionals that match molecular beams, one of them RPBE), the mean absolute error was 0.41 eV (46% of the mean size) in rev-vdW-DF2, 0.50 (55%) in r²SCAN+rVV10, 0.35 (39%) in optB88-vdW and 0.16 (18%) in RPBE. On average rev-vdW-DF2 put the 7 from the gas 0.56 eV (77%) too low, the 5 splittings on the surface 0.29 eV (31%) too low and the 3 recombinations 0.28 eV (22%) too high. In rev-vdW-DF2, 29 differences between them of over 0.2 eV (0.87 on average) were 58% off, and 86% had the right sign. So rev-vdW-DF2 missed our pass mark (0.2 eV and 25%, with differences under 50% off and 85% right in sign). RPBE met it. Trends between faces are barely tested. No measured case had a halogen, a precursor or a large ligand, or was on Mo or a silicide.", "A random 162 steps were searched again on PET-MAD alone, about three times as hard and from another seed. In rev-vdW-DF2 its top was over 0.1 eV lower (about 14% of a typical barrier) in 24, and that much higher in 11. Only 10 of the lower ones were converged saddles that lead to the products, and those were at most 0.5 eV lower.", "As a test of the program alone, VASP made r²SCAN+rVV10 single points on the same structures for 1099 steps of smaller fragments without spin. Its barriers differed from our DFT code's by a mean 0.004 eV (0.6% of their mean size), and by at most 0.03."], "outcome": "The top is a saddle that was converged on DFT's forces, with a negative curvature along its mode. DFT relaxations from its two sides gave the structures before and after it. Those could stop at 0.05 eV/Å, so either may be a shelf and no true minimum.", "top_above_the_reactants_eV": {"rev-vdW-DF2": 0.85, "r²SCAN+rVV10": 0.88, "optB88-vdW": 0.89, "RPBE": 1.07, "range": "0.22 eV, 24% of their mean size (0.04 eV without RPBE)"}, "reaction_energy_eV": {"rev-vdW-DF2": 0.16, "r²SCAN+rVV10": 0.08, "optB88-vdW": 0.2, "RPBE": 0.28, "range": "0.20 eV, 111% of their mean size (0.12 eV without RPBE)", "signs": "agree"}, "rates": {"about": "By transition-state theory, at kT/h over the highest in free energy of the top and the two sides, with no tunnelling, diffusion or count of equivalent paths. Where two fragments meet, a constant is per site, and is to be multiplied by both coverages. The adsorbate's atoms vibrate harmonically on a rigid slab, with imaginary modes and those under 50 cm⁻¹ raised to that, which understates the entropy of what is loosely bound.", "°C": [200, 300, 400], "forward": {"rev-vdW-DF2_zero_point_change_to_the_top_eV": -0.02, "rev-vdW-DF2_prefactor_over_the_top_at_300_°C_per_s": "6.5e+11", "log10_rate_constant_per_s": {"rev-vdW-DF2": [3.0, 4.5, 5.6], "r²SCAN+rVV10": [2.7, 4.3, 5.4], "optB88-vdW": [2.6, 4.2, 5.3], "RPBE": [0.6, 2.5, 3.9], "range": [2.4, 2.0, 1.7], "range_without_RPBE": [0.4, 0.3, 0.3]}}, "backward": {"rev-vdW-DF2_zero_point_change_to_the_top_eV": -0.02, "rev-vdW-DF2_prefactor_over_the_top_at_300_°C_per_s": "2.4e+12", "log10_rate_constant_per_s": {"rev-vdW-DF2": [5.2, 6.5, 7.4], "r²SCAN+rVV10": [4.1, 5.5, 6.6], "optB88-vdW": [5.2, 6.5, 7.4], "RPBE": [4.1, 5.6, 6.6], "range": [1.1, 1.0, 0.8], "range_without_RPBE": [1.1, 1.0, 0.8]}}}, "in_rev-vdW-DF2": {"apart": {"SiClOH*": "Si to 1 Mo", "OH*": "O to 1 Mo and 1 Si", "SiCl*": "Si to 2 Mo and 2 Si"}, "along_the_path": {"before": {"eV_against_the_top_on_the_structures_mesh": -0.87, "parting_O1–Si3_Å": 1.65, "bonded": "Si to 1 Mo"}, "top": {"eV_against_the_top_on_the_structures_mesh": 0.0, "parting_O1–Si3_Å": 2.42, "bonded": "O to 1 Mo and 1 Si; Si to 1 Mo and 3 Si"}, "after": {"eV_against_the_top_on_the_structures_mesh": -0.38, "parting_O1–Si3_Å": 3.34, "bonded": "O to 1 Mo and 1 Si; Si to 2 Mo and 2 Si"}}, "at_the_top": {"bonds_to_the_slab_Å": {"O1–Si(s)": [1.85], "O1–Mo(s)": [2.4], "Si3–Si(s)": [2.3, 2.85, 2.87], "Si3–Mo(s)": [2.39]}, "own_bonds_Å": {"O1–H2": 0.98, "Si3–Cl4": 2.07}, "bader_charge_e": -0.77, "bader_charges_e": {"O1": -1.34, "H2": 0.55, "Si3": 0.75, "Cl4": -0.73}, "work_function_eV": {"clean": 4.45, "with_it": 4.51}, "d_band_centre_of_the_bonded_atoms_when_clean_eV": -0.11, "largest_move_of_a_slab_atom_Å": 0.33, "wavenumbers_cm-1": "60i 56 69 194 210 238 269 420 554 652 767 3495", "structure_Å": "O1 0.00 0.00 1.60; H2 -0.82 -0.15 2.12; Si3 1.88 1.51 1.76; Cl4 2.42 1.12 3.73; Si(s) -0.40 1.00 0.10; Mo(s) 0.45 -1.68 -0.05; Si(s) 2.33 0.09 0.01; Si(s) 4.00 2.37 0.06; Mo(s) 1.35 2.97 -0.06"}}, "run_times": ["a search for a fragment's poses with the learned potential PET-MAD (88 atoms): 821 s on 16 vCPUs (Intel Xeon).", "a search for a step's saddles with the learned potential PET-MAD (88 atoms): 974 s on 16 vCPUs (Intel Xeon).", "rev-vdW-DF2 search for a saddle and its ends in our DFT code, with the learned potential PET-MAD choosing the steps, 2 runs (88 atoms): 817 to 1,505 s each on 16 vCPUs (AMD EPYC, Intel Xeon).", "rev-vdW-DF2 relaxation of a slab in our DFT code (84 atoms): 23 s on 16 vCPUs (AMD EPYC).", "rev-vdW-DF2 single point on a slab in our DFT code, with a search for lower electronic states, 3 runs (84 to 88 atoms): 23 to 313 s each on 16 vCPUs (AMD EPYC).", "r²SCAN+rVV10 single point on a slab in our DFT code, with a search for lower electronic states, 2 runs (84 to 88 atoms): 89 to 260 s each on 16 vCPUs (AMD EPYC, Intel Xeon).", "optB88-vdW single point on a slab in our DFT code, with a search for lower electronic states, 2 runs (84 to 88 atoms): 34 to 61 s each on 16 vCPUs (AMD EPYC).", "RPBE single point on a slab in our DFT code, with a search for lower electronic states, 2 runs (84 to 88 atoms): 29 to 37 s each on 16 vCPUs (AMD EPYC).", "searches for saddles and their ends with a learned potential, and not DFT (88 atoms): 24 s on one shared H100.", "rev-vdW-DF2 force constants of an adsorbate by finite differences in our DFT code (88 atoms): 606 s on 16 vCPUs (AMD EPYC)."]}